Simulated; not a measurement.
{"formula": "KAgSe2", "space_group": "C2/c", "property": "effective masses", "method": {"name": "r²SCAN+rVV10 without spin–orbit coupling or phonons, as the bare bands' conductivity masses, averaged over each edge's carriers at 300 K", "program": "The DFT code and BoltzTraP2 26.3.1", "known_error": "In our tests against HSE06 with spin–orbit coupling, r²SCAN's mean masses were 8% off for the electrons of 12 semiconductors and 13% off for the holes of nine, which were mostly too light."}, "notes": ["A carrier's mass is the harmonic mean over directions.", "The distance to the next band is the least at one k-point, among the states within 0.1 eV of the edge.", "Coordinates of k are in the reciprocal axes of the conventional cell.", "The remaining notes are on the crystal's structure and ground state.", "r²SCAN+rVV10 puts Cu's and Ag's filled d levels too high, so such a compound's gap is typically 0.6 to 1.1 eV too narrow, and can close."], "values": {"electron_mass_mₑ": 0.56, "electron_masses_by_direction_mₑ": {"along b": 0.34, "at 5° from a": 0.58, "at 5° from the normal to the ab plane": 1.6}, "electron_density_of_states_mass_mₑ": 0.65, "effective_density_of_conduction_states_at_300_K_per_cm3": 1.3e+19, "conduction_bottom_at": "zone-boundary point k = (0, 1, 0)", "distance_to_the_next_conduction_band_eV": 0.72, "hole_mass_mₑ": 0.61, "hole_masses_by_direction_mₑ": {"along b": 0.31, "at 17° from [101]": 0.95, "at 11° from [10−1]": 1.4}, "hole_density_of_states_mass_mₑ": 1.4, "effective_density_of_valence_states_at_300_K_per_cm3": 4.2e+19, "valence_top_at": "zone-boundary point k = (0.5, 0.5, −0.5)", "distance_to_the_next_valence_band_eV": 0.29}, "structure": {"cell": {"a": 8.758, "b": 9.583, "c": 5.332, "beta": 108.51}, "sites": [["K", "4e", 0, 0.1437, 0.25], ["Ag", "4e", 0, 0.5454, 0.25], ["Se", "8f", 0.244, 0.3609, 0.1127]], "relaxed_in": "r²SCAN+rVV10", "starting_structure": "a calculated one from the Alexandria database"}, "ground_state": {"method": "r²SCAN+rVV10", "program": "dft", "energy_above_hull_meV_per_atom": 22, "magnetic_order": "none"}, "run_times": {"this_property": ["r²SCAN+rVV10 single point with band energies, 5 runs (8 atoms, 45 k-points): from 8 s (bands at 84 k-points) to 39 s (bands at 301 k-points) on 16 vCPUs (Intel Xeon), summing to 91 s.", "BoltzTraP2, band interpolation and Boltzmann transport (8 atoms, 3 bands, 606 irreducible k-points): 6 s on 4 vCPUs (AMD EPYC).", "Together these used 25 vCPU-minutes."]}}